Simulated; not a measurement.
{"formula": "CrSbBr6", "space_group": "C2", "property": "band gap", "method": {"name": "HSE06, without phonons or spin–orbit coupling, but for the values that name the coupling", "program": "dft", "known_error": "In our tests on 44 magnetic insulators of 3d metals, HSE06 missed the measured gap, mostly an edge of absorption, by 0.7 eV on average, and was usually too wide."}, "notes": ["Whether the gap is direct is judged in the zone of the magnetic cell, which is twice as large as the crystal's primitive cell and folds its bands.", "That is with the moments along c, and is only an estimate, since a magnet's band edges may be other states in the two methods.", "The remaining notes are on the crystal's structure and ground state.", "r²SCAN+U+rVV10 can choose the wrong magnetic order, or give one to a crystal that really has none."], "values": {"band_gap_eV": 2.25, "gap_type": "indirect", "least_direct_gap_eV": 2.33, "band_gap_with_spin_orbit_eV": 2.2, "sizes_of_the_largest_moments_within_atomic_spheres_μB": {"Cr": 2.91}}, "structure": {"cell": {"a": 6.717, "b": 11.675, "c": 6.579, "beta": 109.64}, "sites": [["Cr", "2a", 0, 0, 0], ["Sb", "2a", 0, 0.3327, 0], ["Br", "4c", 0.2265, 1.0016, 0.7625], ["Br", "4c", 0.2311, 0.1497, 0.2466], ["Br", "4c", 0.2286, 0.8483, 0.2436]], "relaxed_in": "r²SCAN+U+rVV10 (U = 1 eV on Cr)", "starting_structure": "a calculated one from the Open Quantum Materials Database"}, "ground_state": {"method": "r²SCAN+U+rVV10", "program": "dft", "energy_above_hull_meV_per_atom": 27, "band_gap_eV": 1.5, "band_gap_with_spin_orbit_eV": 1.45, "magnetic_order": "antiferromagnetic"}, "notes_on_the_results": {"notes": ["The gap with spin–orbit coupling is HSE06's, less the 0.05 eV that the coupling takes from the gap in r²SCAN+U+rVV10 on this structure."]}, "run_times": {"this_property": ["HSE06 single point with band energies (16 atoms, 18 k-points, bands at 8 k-points, spin-polarised): 88 s on 16 vCPUs (Intel Xeon)."]}}